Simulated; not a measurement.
{"formula": "YSn", "space_group": "Cmcm", "property": "relaxed structure and formation energy", "method": {"name": "r²SCAN", "program": "dft", "known_error": "On alloys and other crystals with few anions or none in our tests, it missed measured formation enthalpies by 0.05 eV per atom and volumes by 1.5% on average. Its competing phases and elements may have used any of our builds. Put on one zero, their energies agreed within 0.13 meV per atom in nine of ten, but about one magnetic run in fifty ended in another state."}, "notes": ["A learned potential took the relaxation's first steps, and DFT finished it. No distortion of lower symmetry was looked for, except any that an order of spins or orbitals brings, so the crystal may be unstable against one.", "The values with spin–orbit coupling rest on a further run, with no atom moved and the spins started along c. All the others leave it out.", "The hull is built from a list of measured and predicted phases of these elements, in the same method. Most of those were relaxed by a learned potential and then loosely by DFT, which in a few left the potential's cell as it was.", "In our tests the cohesive energies of 22 transition metals missed by 0.4 eV per atom on average, and a compound carries its elements' errors in proportion.", "The states at the Fermi level are averaged over about 0.1 eV.", "A label such as Y1 counts that element's sites, in the structure's order.", "The formation energy is relative to hcp Y (ferromagnetic in r²SCAN, unlike the real metal; the moments lower that metal by about 40 meV per Y atom) and grey Sn.", "r²SCAN puts grey tin, the reference for Sn, about 0.1 eV per atom too far below white tin, the metal (against the real difference in Mehl et al., arXiv:2010.07168). So a metal's formation energy can be about 0.1 eV too high for each Sn atom, as our fit to measured intermetallics also finds, with a wide scatter. That changes its energy above the hull only where elemental Sn is a competing phase."], "caution": "Some of these results are doubtful; see the notes after them.", "structure": {"cell": {"a": 4.557, "b": 13.9, "c": 6.985}, "sites": [["Y", "4c", 0, 0.0432, 0.25], ["Y", "4c", 0, 0.7783, 0.25], ["Sn", "8f", 0, 0.3927, 0.0375]], "relaxed_in": "r²SCAN", "before_relaxation": {"source": "a calculated one from the Alexandria database", "space_group": "Cmcm", "cell": {"a": 4.541, "b": 13.93, "c": 7.031}, "sites": [["Y", "4c", 0, 0.0427, 0.25], ["Y", "4c", 0, 0.7773, 0.25], ["Sn", "8f", 0, 0.3924, 0.0377]]}}, "values": {"formation_energy_eV_per_atom": -0.82, "energy_above_hull_meV_per_atom": 33, "cohesive_energy_eV_per_atom": 4.51, "band_gap_eV": 0.0, "states_at_fermi_level_per_eV_per_atom": 0.48, "unenhanced_sommerfeld_coefficient_mJ_per_K2_per_mol_of_atoms": 1.14, "density_g_per_cm3": 6.23, "volume_Å3_per_atom": 27.65, "magnetic_order": "ferromagnetic", "kind_of_order_is_decided_in_this_method": false, "net_moment_μB_per_formula_unit": 0.09, "formation_energy_with_spin_orbit_eV_per_atom": -0.822, "band_gap_with_spin_orbit_eV": 0.0, "states_at_fermi_level_with_spin_orbit_per_eV_per_atom": 0.49, "dimensions_of_bonding": 3, "is_polar": false, "nearest_neighbours_Å": {"Sn–Sn": 2.97, "Y–Sn": 3.11}, "neighbours": {"Y1": "8 Sn (4 at 3.17 and 4 at 3.43 Å) and 5 Y (1 at 3.68, 2 at 3.69 and 2 at 3.98 Å)", "Y2": "6 Sn (2 at 3.11 and 4 at 3.15 Å) and 3 Y (1 at 3.68 and 2 at 3.98 Å)", "Sn": "2 Sn at 2.97 and 3.03 Å and 7 Y at 3.11 to 3.43 Å"}, "lowest_mixture_of_other_formulas": [{"formula": "Y11Sn10", "space_group": "I4/mmm", "share_of_atoms": 0.875, "formation_energy_eV_per_atom": -0.864, "structure_is_from": "the Materials Project"}, {"formula": "YSn2", "space_group": "Cmcm", "share_of_atoms": 0.125, "formation_energy_eV_per_atom": -0.639, "structure_is_from": "the Materials Project"}], "energy_above_that_mixture_meV_per_atom": 16}, "notes_on_the_results": {"notes": ["Its moments are too faint for the states to be ranked, so the kind of order isn't decided.", "The crystal lies 33 meV per atom above another structure of this formula, one built by analogy in space group Cmcm too but with its atoms arranged differently. That structure has a formation energy of −0.853 eV per atom and 27.5 Å³ per atom, and is listed with 4 atoms in its primitive cell. On its own mesh of k-points, that structure's gap is zero in r²SCAN.", "DFT often gives a metal weak moments that the real one lacks, so this one's may not be real."]}, "run_times": {"relaxation_and_ground_state": ["The learned potential PET-MAD, first guess at the structure, which DFT may not use (8 atoms): 20 s on 4 vCPUs (AMD EPYC).", "r²SCAN single point, 7 runs (8 atoms): from 7 s (144 k-points, light settings) to 24 s (144 k-points, spin-polarised, light settings) on 4 vCPUs, summing to 94 s.", "r²SCAN single point, 3 runs (spin-polarised): from 6 s (16 atoms, 72 k-points, light settings) to 57 s (8 atoms, 432 k-points) on 16 vCPUs, summing to 71 s.", "r²SCAN relaxation (8 atoms, 200 k-points, spin-polarised, 5 steps): 11 s on 16 vCPUs (AMD EPYC).", "r²SCAN single point with band energies (8 atoms, 432 k-points, bands at 190 k-points, spin-polarised): 24 s on 16 vCPUs (Intel Xeon).", "r²SCAN single point with density of states (8 atoms, 135 k-points, 1,080-point k-mesh for the density of states, spin-polarised): 14 s on 16 vCPUs (Intel Xeon).", "r²SCAN+SOC single point with density of states (8 atoms, 135 k-points, 1,080-point k-mesh for the density of states): 28 s on 16 vCPUs (AMD EPYC).", "Together these used 47 vCPU-minutes."]}}